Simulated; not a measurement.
{"formula": "RbCo(SeO4)2", "space_group": "P-1", "property": "Bader charges", "method": {"name": "r²SCAN+U (U = 2.3 eV on Co), with Bader's analysis of the density", "program": "our DFT code", "known_error": "In our tests on over 100 crystals, our DFT code's and VASP's mean charges of an element differed by 0.01 e in the median, and by about 0.3 e at most, in perchlorates, where our DFT code's match a calculation with all the electrons."}, "notes": ["A Bader charge is not an oxidation state: in a salt it's usually smaller, and in an alloy it also counts how the atoms share the space.", "Our own script averages the atoms' charges, and gives any maximum of the density on a bond between two like atoms of a non-metal or metalloid to those atoms.", "The remaining notes are on the crystal's structure and ground state.", "The crystal's structure is within 0.1 Å of space group P-3.", "In our tests on oxides, the gap in r²SCAN with a U missed measured ones by 0.5 eV on average, and was about as often too wide as too narrow.", "r²SCAN+U can choose the wrong magnetic order, or give one to a crystal that really has none.", "With a U, an order of the d orbitals can distort a crystal far more than it really does."], "caution": "The crystal's structure or ground state is in some doubt; see the notes after the results.", "structure": {"cell": {"a": 4.937, "b": 4.974, "c": 8.61, "alpha": 89.78, "beta": 89.77, "gamma": 60.33}, "sites": [["Rb", "1a", 0, 0, 0], ["Co", "1b", 0, 0, 0.5], ["Se", "2i", 0.3341, 0.3357, 0.6999], ["O", "2i", 0.0359, 0.3006, 0.6381], ["O", "2i", 0.3073, 0.6627, 0.6367], ["O", "2i", 0.3312, 0.9638, 0.3597], ["O", "2i", 0.3333, 0.3358, 0.8879]], "relaxed_in": "r²SCAN+U (U = 2.3 eV on Co)", "starting_structure": "a calculated one, made by putting other elements into a structure from the Materials Project or the Crystallography Open Database and relaxing it with the learned potential PET-OMat"}, "values": {"mean_charges_e": {"Rb": 0.91, "Co": 1.87, "Se": 2.98, "O": -1.09}, "mean_basin_volumes_Å3": {"Rb": 27.2, "Co": 7.5, "Se": 8.4, "O": 15.9}}, "ground_state": {"method": "r²SCAN+U", "program": "our DFT code", "energy_above_hull_meV_per_atom": 13, "magnetic_order": "ferromagnetic", "kind_of_order_is_decided_in_this_method": false}, "notes_on_the_results": {"notes": ["The basins leave out 3% of the cell, where the density is under 0.001 electrons per bohr³.", "The remaining notes are on the crystal's structure and ground state.", "The crystal's relaxation began in space group P-3 with 12 atoms in the primitive cell, and didn't keep that symmetry.", "The magnetic order is undecided, since the lowest states are too close to rank with confidence.", "The gap depends on the order: in r²SCAN+U and on the same k-points, another state, with opposed spins and no net moment, has a gap that is 0.05 eV wider."]}, "run_times": {"this_property": ["Our DFT code, r²SCAN+U single point with Bader charges (12 atoms, 256 k-points, spin-polarised): 31 s on 16 vCPUs (AMD EPYC)."]}}